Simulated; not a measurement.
{"material": "amorphous SiO₂/largely crystalline HfO₂ with an oxide layer of 75% Y and 25% Tl", "family": "dipole layers between amorphous silica and largely crystalline hafnia", "design": {"dopant": "Tl", "codopant": "Y", "share": 75}, "added_cations_1e14_per_cm2": {"Tl": 1.81, "Y": 5.44}, "method": "Learned potentials made this structure. NEP89 quenched the two films, and PET-MAD relaxed them, and then, with every mass set to 25 u, melted the middle of the stack at 5000 K, held it at 3200 K for 4.5 ps, cooled it to 1400 K in 9 ps and then to 100 K, and relaxed it. r²SCAN at 500 eV (PAW, Γ point, dipole correction) then relaxed it for up to 12 steps, towards 0.12 eV/Å. Atoms tagged 0 stayed where the potentials put them, and those tagged 2 moved as one body. The undoped stacks' and crystalline oxides' values were calculated beforehand in the DFT code, with the same PAW files. A threshold shift is the vacuum step of a blank, which is the same stack with a layer of HfO₂, less this stack's.", "check_against_measurements": "This method missed its check: for six elements, differences between mean shifts were 0.32 V off, where 0.25 was allowed and predicting no change gives 0.44. That supports a large change's direction, and not its size. The other quantities are unchecked. No measured shift was compared for Tl. Measured with Y alone, in other stacks: −0.14 V for 0.1 nm of its oxide, and −0.22 V for 0.7 nm (Zheng et al., IEEE Transactions on Electron Devices, 2022).", "limits": "There is no silicon channel, gate metal or fixed charge, and the layer was put at the interface by hand. The potentials have no explicit long-range electrostatics. PET-MAD's energies favour large dipoles more than r²SCAN's do, so it probably exaggerates differences between layers. The slab's free faces can set its gap. The melt's height is fixed by an assumed volume for each oxide, which the added thickness mostly repeats.", "note": "This is one small glass. Its step scatters from glass to glass by 0.6 to 1.2 V, depending on the layer, so only the mean of many is a prediction. A state's shares are as the DFT code divides it among the atoms, and another division would give other shares.", "zero_of_the_shifts": "The blank only adds HfO₂ to HfO₂, which should shift nothing, yet its vacuum step lies 0.26 ± 0.05 V from that of the stack with no layer, for an unknown cause. So the zero of these shifts is unsure by about that much, and those from the blank were mostly more negative than the measured ones.", "threshold_shift_of_all_cells_V": {"mean": -0.614, "standard_error": 0.071, "cells": 126, "mean_from_the_stack_with_no_layer": -0.345}, "r2SCAN": {"vacuum_step_hafnia_less_silica_eV": -0.929, "slab_gap_eV": 3.899, "highest_filled_state_shares": {"O": 0.6, "Si": 0.01, "Hf": 0.01, "Y": 0.03, "Tl": 0.34}, "lowest_empty_state_shares": {"O": 0.43, "Si": 0.01, "Hf": 0.08, "Y": 0.18, "Tl": 0.29}, "threshold_shift_V": -0.337, "largest_force_left_eV_per_angstrom": 0.072, "dopants": {"Tl": {"effective_coordination_number": 3.96, "oxygen_bond_angstrom": 2.654, "share_of_its_oxygens_on_Si": 0.67, "share_of_its_oxygens_on_Hf": 0.22}, "Y": {"effective_coordination_number": 5.23, "oxygen_bond_angstrom": 2.25, "share_of_its_oxygens_on_Si": 0.46, "share_of_its_oxygens_on_Hf": 0.5}}, "Si_O_Si_bridges": 42, "oxygens_on_one_Si": 12, "O_O_bonds": 0}, "structure_from_the_learned_potentials": {"cell_angstrom": [10.5, 10.5, 29.0], "elements": "O O Si O O O O O O Si Si O Si Si Si O O O Si O O O Si O O O Si Si O O Si O O O Si O Si O O Si O O O O O Si O Si O Si Si O O Si Si Si O O O O O Si O O O O Si Si O O O O Hf O O Hf Hf O O Hf O O O Hf O O O O O O O O O Hf O O O Hf Hf O O Hf O Hf O O Hf O Hf O Hf O O O Hf O Hf Hf O O O O O Hf Hf O Hf Hf Hf Hf O O O O O O Hf O O O O Hf O O O O O Y O Y O Y O O Y Y Y O O Tl O Tl", "tags": "011110111000001011111011111000010110111000100010011000110110111011010101211221211111222112112222112221111222212121111222221121121111112211222222111111111111111111", "positions_angstrom": [[4.499, 5.243, 7.96], [2.282, 2.764, 9.412], [3.359, 5.518, 11.949], [6.576, 0.93, 12.312], [3.86, 8.168, 15.051], [5.368, 9.921, 7.79], [7.679, 3.78, 14.512], [8.368, 9.438, 12.108], [10.367, 7.662, 12.214], [0.792, 3.009, 8.611], [7.914, 2.068, 6.337], [8.447, 5.785, 8.47], [2.76, 0.124, 5.596], [0.438, 2.083, 5.826], [7.66, 6.093, 9.86], [2.792, 8.955, 5.183], [1.826, 7.613, 16.842], [8.412, 7.401, 10.458], [1.344, 7.535, 12.798], [7.577, 4.85, 10.853], [0.755, 0.038, 13.769], [0.823, 3.657, 5.442], [3.113, 9.57, 11.123], [6.118, 0.87, 9.791], [7.864, 6.956, 12.989], [8.993, 1.415, 11.453], [1.673, 0.968, 12.872], [3.788, 9.513, 7.984], [1.086, 4.467, 7.892], [6.609, 2.054, 5.332], [2.963, 7.455, 6.014], [6.068, 6.447, 9.6], [4.731, 3.863, 5.706], [2.841, 3.969, 11.744], [4.754, 5.514, 9.51], [4.02, 1.155, 5.178], [3.45, 3.079, 10.499], [1.26, 7.829, 14.429], [4.2, 1.825, 11.178], [8.201, 5.135, 7.013], [9.337, 1.757, 5.583], [6.716, 5.608, 6.444], [0.854, 2.311, 12.294], [8.079, 3.522, 7.041], [2.84, 0.066, 7.216], [6.01, 0.874, 8.206], [3.594, 6.187, 10.463], [5.057, 2.26, 5.864], [9.622, 5.495, 6.243], [9.984, 2.678, 11.479], [8.168, 0.497, 12.519], [3.342, 8.028, 7.491], [1.396, 0.926, 5.136], [5.08, 5.308, 6.431], [2.376, 8.415, 15.516], [9.256, 3.898, 14.181], [7.493, 1.018, 7.527], [2.483, 8.332, 11.96], [4.694, 5.524, 12.839], [1.676, 6.366, 6.03], [4.646, 9.861, 11.642], [5.401, 0.761, 11.237], [10.254, 3.047, 9.884], [4.261, 6.503, 5.633], [3.298, 9.475, 9.533], [10.177, 2.782, 14.898], [0.707, 5.04, 6.38], [8.743, 7.859, 11.989], [0.707, 1.94, 7.408], [4.753, 3.967, 10.04], [5.08, 1.998, 7.477], [8.475, 0.791, 14.041], [9.078, 4.745, 22.325], [7.028, 10.395, 18.195], [1.972, 5.06, 15.916], [3.827, 2.159, 23.43], [7.327, 2.16, 23.432], [9.012, 2.333, 20.051], [5.576, 6.108, 23.805], [2.242, 9.116, 18.38], [3.902, 10.393, 18.165], [5.54, 10.303, 20.26], [9.238, 7.551, 19.612], [8.878, 9.173, 18.039], [0.323, 8.882, 22.049], [9.079, 3.303, 23.854], [3.826, 8.881, 22.046], [10.482, 2.463, 18.02], [2.007, 6.027, 12.751], [3.831, 6.16, 21.847], [7.33, 5.059, 18.294], [0.428, 10.098, 18.236], [7.321, 8.88, 22.047], [9.071, 9.994, 22.332], [7.325, 6.161, 21.847], [9.072, 0.86, 23.805], [2.06, 5.071, 20.129], [0.332, 6.314, 19.791], [5.574, 9.998, 22.335], [7.331, 3.631, 22.039], [2.076, 3.301, 23.848], [0.281, 1.123, 19.646], [9.119, 5.018, 20.209], [5.622, 3.812, 18.609], [0.055, 5.246, 17.968], [0.327, 6.162, 21.845], [5.579, 4.748, 22.324], [5.575, 0.863, 23.811], [0.323, 7.404, 23.435], [8.998, 10.296, 20.03], [3.825, 7.406, 23.435], [3.973, 7.862, 18.244], [9.071, 8.549, 23.859], [5.55, 5.028, 20.221], [9.008, 3.727, 18.609], [1.893, 7.57, 19.644], [7.408, 6.524, 19.694], [0.325, 2.158, 23.429], [2.074, 6.106, 23.801], [3.829, 3.63, 22.037], [2.075, 0.859, 23.802], [0.323, 0.911, 21.846], [5.62, 7.526, 20.118], [7.313, 1.146, 19.738], [7.321, 7.405, 23.436], [7.171, 7.893, 18.138], [0.304, 6.332, 16.176], [2.074, 9.993, 22.33], [5.577, 8.995, 18.717], [3.809, 6.381, 19.709], [5.598, 2.343, 20.004], [9.953, 5.295, 14.663], [1.99, 2.36, 16.16], [2.053, 2.223, 19.623], [3.832, 0.911, 21.848], [2.074, 8.548, 23.858], [3.808, 1.253, 19.721], [2.176, 10.248, 20.163], [7.322, 0.911, 21.848], [0.327, 3.631, 22.035], [5.572, 8.552, 23.864], [2.078, 4.745, 22.324], [9.075, 6.108, 23.803], [5.577, 3.305, 23.85], [7.356, 2.586, 17.994], [8.949, 0.098, 16.605], [9.41, 3.843, 12.516], [3.737, 1.072, 16.095], [2.822, 1.662, 13.802], [2.088, 3.736, 17.863], [5.672, 0.778, 15.414], [6.857, 5.103, 12.797], [2.186, 9.924, 16.131], [4.16, 2.496, 17.894], [1.741, 3.61, 14.32], [7.515, 1.554, 15.815], [0.292, 0.772, 15.766], [4.015, 5.075, 18.194], [9.635, 7.78, 16.8], [4.667, 6.024, 15.752], [2.109, 0.272, 11.474], [6.069, 9.068, 14.185]]}, "structure_after_r2SCAN": {"cell_angstrom": [10.5, 10.5, 29.0], "elements": "O O Si O O O O O O Si Si O Si Si Si O O O Si O O O Si O O O Si Si O O Si O O O Si O Si O O Si O O O O O Si O Si O Si Si O O Si Si Si O O O O O Si O O O O Si Si O O O O Hf O O Hf Hf O O Hf O O O Hf O O O O O O O O O Hf O O O Hf Hf O O Hf O Hf O O Hf O Hf O Hf O O O Hf O Hf Hf O O O O O Hf Hf O Hf Hf Hf Hf O O O O O O Hf O O O O Hf O O O O O Y O Y O Y O O Y Y Y O O Tl O Tl", "tags": "011110111000001011111011111000010110111000100010011000110110111011010101211221211111222112112222112221111222212121111222221121121111112211222222111111111111111111", "positions_angstrom": [[4.499, 5.243, 7.96], [2.27, 2.783, 9.426], [3.25, 5.624, 11.86], [6.546, 1.022, 12.312], [3.753, 8.196, 14.906], [5.368, 9.921, 7.79], [7.594, 3.848, 14.343], [8.306, 9.54, 12.045], [10.291, 7.763, 12.092], [0.792, 3.009, 8.611], [7.914, 2.068, 6.337], [8.447, 5.785, 8.47], [2.76, 0.124, 5.596], [0.438, 2.083, 5.826], [7.62, 6.157, 9.823], [2.792, 8.955, 5.183], [1.694, 7.776, 16.721], [8.343, 7.498, 10.38], [1.254, 7.623, 12.694], [7.525, 4.95, 10.856], [0.69, 0.085, 13.6], [0.823, 3.657, 5.442], [3.11, 9.619, 11.097], [6.083, 0.893, 9.793], [7.776, 7.086, 12.908], [8.928, 1.496, 11.365], [1.624, 1.026, 12.739], [3.788, 9.513, 7.984], [1.086, 4.467, 7.892], [6.609, 2.054, 5.332], [2.963, 7.455, 6.014], [6.025, 6.509, 9.57], [4.731, 3.863, 5.706], [2.801, 4.04, 11.734], [4.717, 5.57, 9.492], [4.02, 1.155, 5.178], [3.432, 3.135, 10.505], [1.153, 7.921, 14.315], [4.194, 1.901, 11.193], [8.201, 5.135, 7.013], [9.337, 1.757, 5.583], [6.716, 5.608, 6.444], [0.812, 2.36, 12.166], [8.079, 3.522, 7.041], [2.84, 0.066, 7.216], [6.01, 0.874, 8.206], [3.493, 6.241, 10.359], [5.057, 2.26, 5.864], [9.622, 5.495, 6.243], [9.929, 2.746, 11.394], [8.137, 0.597, 12.466], [3.342, 8.028, 7.491], [1.396, 0.926, 5.136], [5.08, 5.308, 6.431], [2.289, 8.524, 15.387], [9.175, 4.032, 14.04], [7.493, 1.018, 7.527], [2.446, 8.396, 11.919], [4.576, 5.706, 12.75], [1.676, 6.366, 6.03], [4.62, 9.924, 11.662], [5.376, 0.819, 11.244], [10.204, 3.097, 9.812], [4.261, 6.503, 5.633], [3.327, 9.472, 9.525], [10.127, 2.955, 14.758], [0.707, 5.04, 6.38], [8.669, 7.967, 11.902], [0.707, 1.94, 7.408], [4.729, 4.042, 10.072], [5.08, 1.998, 7.477], [8.511, 0.928, 13.963], [8.965, 5.04, 22.094], [6.907, 10.652, 17.973], [1.859, 5.25, 15.674], [3.713, 2.453, 23.2], [7.213, 2.454, 23.202], [8.904, 2.599, 19.837], [5.462, 6.402, 23.575], [2.126, 9.364, 18.192], [3.787, 10.64, 17.959], [5.429, 10.586, 20.031], [9.13, 7.804, 19.39], [8.759, 9.391, 17.85], [0.209, 9.176, 21.818], [8.966, 3.598, 23.624], [3.713, 9.176, 21.815], [10.384, 2.711, 17.816], [1.865, 6.096, 12.619], [3.717, 6.454, 21.616], [7.224, 5.31, 18.056], [0.335, 10.358, 18.004], [7.207, 9.174, 21.817], [8.958, 10.288, 22.102], [7.211, 6.456, 21.616], [8.958, 1.154, 23.574], [1.939, 5.339, 19.91], [0.224, 6.572, 19.568], [5.461, 10.292, 22.104], [7.218, 3.925, 21.808], [1.962, 3.595, 23.618], [0.184, 1.385, 19.417], [9.003, 5.284, 19.978], [5.512, 4.075, 18.379], [-0.044, 5.474, 17.758], [0.213, 6.456, 21.615], [5.466, 5.042, 22.093], [5.462, 1.157, 23.581], [0.21, 7.699, 23.204], [8.89, 10.56, 19.799], [3.712, 7.7, 23.204], [3.857, 8.116, 18.042], [8.957, 8.844, 23.629], [5.458, 5.312, 19.981], [8.905, 3.974, 18.393], [1.778, 7.837, 19.465], [7.282, 6.769, 19.464], [0.211, 2.452, 23.198], [1.961, 6.4, 23.571], [3.715, 3.924, 21.806], [1.961, 1.153, 23.571], [0.209, 1.205, 21.615], [5.509, 7.802, 19.906], [7.206, 1.412, 19.51], [7.208, 7.7, 23.206], [7.054, 8.138, 17.922], [0.166, 6.541, 15.973], [1.961, 10.287, 22.099], [5.458, 9.247, 18.509], [3.678, 6.644, 19.489], [5.5, 2.629, 19.786], [9.749, 5.471, 14.531], [1.899, 2.531, 15.981], [1.961, 2.484, 19.401], [3.719, 1.205, 21.617], [1.961, 8.843, 23.627], [3.718, 1.523, 19.49], [2.061, 10.526, 19.942], [7.209, 1.206, 21.618], [0.213, 3.925, 21.804], [5.458, 8.846, 23.633], [1.965, 5.039, 22.093], [8.962, 6.402, 23.573], [5.464, 3.6, 23.619], [7.256, 2.827, 17.78], [8.847, 0.308, 16.446], [9.421, 3.948, 12.397], [3.647, 1.245, 15.886], [2.754, 1.727, 13.679], [1.972, 3.954, 17.646], [5.581, 0.88, 15.233], [6.726, 5.255, 12.757], [2.126, 10.057, 15.934], [4.08, 2.737, 17.657], [1.668, 3.72, 14.133], [7.388, 1.716, 15.675], [0.18, 0.903, 15.563], [3.877, 5.317, 17.999], [9.526, 8.004, 16.594], [4.431, 6.018, 15.533], [2.103, 0.334, 11.357], [6.086, 9.077, 14.255]]}, "run_times": ["melt and quench of 2 cells with the learned potential PET-MAD, 64 runs (162 atoms): 1,993 to 5,493 s each on 4 vCPUs (AMD EPYC, Intel Xeon).", "r²SCAN relaxation, 126 runs (162 atoms): 98 to 1,571 s each on 16 vCPUs (AMD EPYC, Intel Xeon).", "HSE06 single point, 3 runs (162 atoms): 834 to 1,563 s each on 16 vCPUs (Intel Xeon)."]}